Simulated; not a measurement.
{"formula": "BaGdNiFeO5", "space_group": "P4mm", "property": "Mössbauer parameters", "of": {"nucleus": "155Gd"}, "method": {"name": "r²SCAN", "program": "dft", "known_error": "In our tests its isomer shifts missed 17 measured ones by 0.02 mm/s on average, of a range of 0.7."}, "notes": ["The parameters are for atoms at rest. Velocities are for the γ ray of 86.5 keV. They are calculated without the U, on the structure and in the magnetic order that r²SCAN+U gave. The coupling is eQVzz, for the ground level's tabulated quadrupole moment Q of +1270 mb (Stone, IAEA, INDC(NDS)-0833, 2021).", "The isomer shift is against a source in SmPd₃, from the density at the nucleus by a straight line that is fitted to the measured shifts of 17 sites. Thirteen of those sites are in closely related silicides, and none is in an oxide. In our tests on three metals, Vzz was 0.4 to 1.6 times the measured one.", "Spin–orbit coupling is left out, which can move the gradients at and beside Gd. In our tests it moved some heavy elements' by next to nothing, and Bi's in Bi₂Se₃ by over half.", "The gradients are those of the magnetic state, whose order, uneven filling of the orbitals or slight distortion can give a site a gradient or an asymmetry that the structure's symmetry forbids.", "The remaining notes are on the crystal's structure and ground state.", "In our tests on oxides, the gap in r²SCAN with a U missed measured ones by 0.5 eV on average, and was about as often too wide as too narrow.", "r²SCAN+U can choose the wrong magnetic order, or give one to a crystal that really has none."], "values": {"sites": {"Gd": {"isomer_shift_mm_per_s": 0.55, "quadrupole_coupling_mm_per_s": -0.75, "Vzz_1e21_V_per_m2": -1.7, "asymmetry": 0.03, "Vzz_axis": "along c"}}}, "structure": {"cell": {"a": 3.928, "c": 7.548}, "sites": [["Ba", "1a", 0, 0, 0], ["Gd", "1a", 0, 0, 0.47], ["Ni", "1b", 0.5, 0.5, 0.2398], ["Fe", "1b", 0.5, 0.5, 0.7266], ["O", "1b", 0.5, 0.5, 0.9727], ["O", "2c", 0.5, 0, 0.2875], ["O", "2c", 0.5, 0, 0.6693]], "relaxed_in": "r²SCAN+U (U = 2.4 eV on Ni and 2.5 eV on Fe)", "starting_structure": "a calculated one from the Open Quantum Materials Database"}, "ground_state": {"method": "r²SCAN+U", "program": "dft", "energy_above_hull_meV_per_atom": 33, "magnetic_order": "antiferromagnetic"}, "notes_on_the_results": {"notes": ["No hyperfine field is given, since in our tests at Eu and Gd its contact part was 3 to 8 times the whole measured field."]}, "run_times": {"this_property": ["r²SCAN single point (18 atoms, 36 k-points, spin-polarised): 44 s on 4 vCPUs (Intel Xeon).", "r²SCAN single point (18 atoms, 200 k-points, spin-polarised): 32 s on 16 vCPUs (Intel Xeon).", "r²SCAN single point with electric field gradients (18 atoms, 200 k-points, spin-polarised): 56 s on 16 vCPUs (Intel Xeon).", "Together these used 26 vCPU-minutes."]}}